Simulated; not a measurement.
{"molecule": "CoF2(NH2)", "what": "The cross section and rate for the ionisation of amidodifluorocobalt by electrons, with its polarisability, in the gas", "formula": "H2CoF2N", "ligands": {"NH2": "amido"}, "about": "Each species is calculated as one molecule in vacuum, in its lowest form found. Molecules are chosen to fill series, and some have never been made.", "series": ["The ions of MF2(NH2), in the gas", "The ions of CoF2X, in the gas", "The ions of CoFₙ(NH2), in the gas"], "method": {"structure": "The lowest form found of the neutral, a quintet, from starts that the learned potential OrbMol-v2 proposed. It was relaxed in ωB97X-D3(BJ), in PySCF.", "cross_section": "The binary-encounter-Bethe (BEB) model of Kim and Rudd (Phys. Rev. A 50, 3954), a formula with no fitted constant, on the binding and kinetic energies of Hartree–Fock orbitals from PySCF 2.15.1. Those are in def2-TZVP. The level with the largest share (52%) of the orbital that ωB97X-D3(BJ)'s ion lacks is moved to ωB97M-V's vertical ionisation energy, as is any that lies above that, and the others keep Hartree–Fock's energies, which are often too deep. The rates depend strongly on those levels, so they're rougher than the peak. It's the total over all the ions that a collision gives, but leaves out excitation followed by autoionisation. Orbitals of like energies are listed together. Atoms beyond Ne have that basis uncontracted, and SBKJC core potentials, after Huo and Kim (Chem. Phys. Lett. 319, 576). Ionisation from those cores is left out.", "on_G₀W₀'s_levels": "The same sum, on ωB97X-D3(BJ)'s orbitals in that basis, with their binding energies from PySCF's G₀W₀ (density-fitted, by analytic continuation), and with no level moved. Each estimates a band of the photoelectron spectrum, without spin–orbit coupling, though beyond about 20 eV a real band often breaks up into satellites. Levels that DFT puts deeper than 40 eV only keep DFT's energies, and are marked so. A level's make-up is Löwdin's, in the free atoms' orbitals. Each spin has levels of its own, which only roughly stand for the ion's multiplets.", "dipole_and_polarisability": "ωB97M-V without its VV10 term, in PySCF, with all electrons in x2c-TZVPPall and diffuse functions. The polarisability is the electronic part alone, from the dipole in small static fields."}, "checks_against_measurements": ["On 1 measured peak cross section of a transition metal's compound, BEB on Hartree–Fock's levels is off by 0.30 Å² (2.0%), but that is too few to judge. BEB on G₀W₀'s levels is off by 9.7%.", "The rates, and the cross sections away from the peak, aren't checked.", "On 23 measured first photoelectron bands of transition metals' compounds (mostly closed shells), G₀W₀ is off by a mean of 0.25 eV (2.6%) and at most 0.7 eV, which passes the limit of 5% that was set beforehand. Their deeper levels aren't checked.", "On 16 measured polarisabilities (of hydrides, halides, three metallocenes and OsO4), ωB97M-V is off by a mean of 0.31 Å³ (3.6%), which passes the limit of 6% that was set beforehand, as do its trends. It had no case like this one, so this counts as unchecked."], "vertical_ionisation_energy_eV": {"ωB97M-V": 10.49, "PBE0-D3(BJ)": 10.36, "r²SCAN-D4": 10.13, "B2GP-PLYP-D3(BJ)": 10.53, "CCSD(T)": 10.55}, "Hartree–Fock_orbitals_[binding_eV,kinetic_eV,electrons]": [[11.2, 43.5, 1], [12.0, 45.3, 1], [14.9, 73.0, 1], [15.7, 55.4, 1], [16.3, 79.5, 1], [16.7, 80.1, 3], [16.8, 95.7, 2], [17.4, 80.5, 4], [17.5, 101.6, 1], [18.0, 38.5, 1], [18.3, 47.6, 1], [18.3, 85.2, 1], [21.0, 186.9, 1, "moved to the ionisation energy"], [24.9, 223.4, 1], [26.6, 236.3, 2], [27.3, 224.1, 2], [30.4, 50.6, 1], [31.3, 62.0, 1], [41.7, 105.6, 3], [42.3, 105.5, 1], [81.2, 114.7, 2], [82.9, 114.8, 1], [94.8, 118.6, 2], [96.0, 119.0, 1], [126.4, 60.6, 1], [137.7, 62.0, 1], [423.4, 601.9, 2], [714.6, 1013.4, 4]], "BEB_cross_section_Å²": {"12 eV": 0.057, "15 eV": 0.342, "20 eV": 1.29, "30 eV": 3.38, "50 eV": 5.65, "70 eV": 6.57, "100 eV": 6.96, "200 eV": 6.37, "500 eV": 4.26, "1000 eV": 2.74}, "its_peak": {"eV": 109, "Å²": 6.98}, "BEB_rate_coefficient_for_Maxwellian_electrons_m³_per_s": {"kT = 2 eV": {"value": 5.4e-17, "with_the_methods'_highest_and_lowest_ionisation_energies": [5.4e-17, 5.7e-17]}, "kT = 3 eV": {"value": 5.7e-16, "with_the_methods'_highest_and_lowest_ionisation_energies": [5.7e-16, 5.9e-16]}, "kT = 5 eV": {"value": 4.9e-15, "with_the_methods'_highest_and_lowest_ionisation_energies": [4.9e-15, 4.9e-15]}, "kT = 10 eV": {"value": 3.3e-14, "with_the_methods'_highest_and_lowest_ionisation_energies": [3.3e-14, 3.3e-14]}}, "on_G₀W₀'s_levels": {"G₀W₀_levels_[binding_eV,kinetic_eV,electrons,make-up]": [[10.9, 95.5, 1, "56% N 2p, 40% Co 3d"], [11.4, 177.4, 1, "74% Co 3d"], [11.7, 69.8, 1, "88% N 2p"], [12.1, 140.2, 1, "45% F 2p, 25% Co 3d"], [12.9, 140.1, 1, "74% F 2p, 24% Co 3d"], [13.5, 123.7, 1, "84% F 2p"], [13.7, 162.0, 1, "56% Co 3d, 26% F 2p"], [13.8, 83.4, 2, "95% F 2p"], [14.1, 77.1, 1, "89% F 2p"], [14.2, 87.4, 2, "89% F 2p"], [14.6, 87.5, 1, "95% F 2p"], [14.9, 76.8, 1, "73% F 2p"], [14.9, 96.9, 1, "83% F 2p"], [15.2, 82.4, 1, "42% N 2p, 27% F 2p"], [15.5, 202.5, 1, "88% Co 3d"], [15.7, 93.3, 1, "49% F 2p, 21% N 2p"], [16.5, 196.7, 1, "84% Co 3d"], [16.7, 120.8, 1, "38% Co 3d, 34% F 2p"], [17.2, 100.1, 1, "35% N 2p, 26% Co 3d"], [17.5, 171.7, 1, "71% Co 3d"], [17.8, 37.9, 1, "64% N 2p, 31% H 1s"], [18.1, 120.7, 1, "45% Co 3d, 31% N 2p"], [27.3, 51.7, 1, "64% N 2s, 30% H 1s"], [28.2, 53.6, 1, "66% N 2s, 28% H 1s"], [35.1, 107.4, 3, "95% F 2s"], [35.7, 106.9, 1, "91% F 2s"], [70.2, 114.0, 3, "99% Co 3p", "DFT's"], [74.9, 116.2, 2, "100% Co 3p", "DFT's"], [75.9, 116.4, 1, "99% Co 3p", "DFT's"], [108.5, 60.0, 1, "99% Co 3s", "DFT's"], [113.2, 60.9, 1, "99% Co 3s", "DFT's"], [393.4, 601.4, 2, "100% N 1s", "DFT's"], [672.8, 1012.9, 4, "100% F 1s", "DFT's"]], "BEB_cross_section_Å²": {"12 eV": 0.0422, "15 eV": 0.433, "20 eV": 1.87, "30 eV": 4.26, "50 eV": 6.8, "70 eV": 7.83, "100 eV": 8.32, "200 eV": 7.68, "500 eV": 5.19, "1000 eV": 3.34}, "its_peak": {"eV": 112, "Å²": 8.34}, "BEB_rate_coefficient_for_Maxwellian_electrons_m³_per_s": {"kT = 2 eV": 6.7e-17, "kT = 3 eV": 7.6e-16, "kT = 5 eV": 6.5e-15, "kT = 10 eV": 4.2e-14}, "agreement": "Its first level, at 10.93 eV, is 4% above ωB97M-V's vertical ionisation energy. Its peak is 20% above that on Hartree–Fock's levels, and its rate at kT = 3 eV is 33% above theirs."}, "in_ωB97M-V": {"dipole_moment_D": 3.72, "mean_polarisability_Å³": 6.97}, "atoms_in_ωB97X-D3(BJ)_Å": "Co 0.000 0.000 0.000; F 0.162 -1.600 -0.675; F 1.103 1.344 -0.132; N -1.506 0.305 0.963; H -1.728 1.181 1.421; H -2.239 -0.377 1.116", "run_times": ["ωB97X-D3(BJ) relaxations of a neutral species, with its vibrations, and its single points in four functionals and with spin–orbit coupling, and its ions at that structure, its Hartree–Fock orbitals and its dipole in small fields, in PySCF (6 atoms): 871 s on 4 vCPUs (AMD EPYC).", "ωB97X-D3(BJ) single points of a neutral and its cation, with the neutral's Hartree–Fock orbitals and G0W0 levels, in PySCF (6 atoms): 79 s on 4 vCPUs (AMD EPYC)."]}